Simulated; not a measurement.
{"formula": "BaNdZn3GaO7", "space_group": "P6_3mc", "property": "dielectric response", "method": {"name": "r²SCAN perturbation theory, at 0 K", "program": "our DFT code", "known_error": "In our tests against measurements, in r²SCAN, electronic permittivities of main-group and closed-shell compounds were typically 4% too high (65 crystals); in oxides with 4f in the core, three electronic ones were within 7%."}, "notes": ["The indices and the reflectance, at normal incidence, hold well below the gap and above the vibrations, and the polarisability is by Clausius and Mossotti's relation. A single permittivity is a mean over directions, and the single index and the reflectance follow from the mean electronic permittivity. The principal indices are listed lowest first, and the birefringence is their spread.", "Tensors have x along a and y in the plane of a and b, and a Born tensor is that of the atom at its site's listed position, with a row for each direction of the field. An element's sites are numbered in the structure's order.", "The listed frequencies are harmonic, at Γ and transverse, with each degenerate set given once, and a negative one is imaginary. Stability away from Γ wasn't calculated.", "The remaining notes are on the crystal's structure and ground state.", "Nd is calculated as trivalent, with its 4f electrons held in the core, so their moment and levels are left out. Its PAW file is pslibrary's, regenerated with an added f projector that was set by agreement with VASP.", "The gap in r²SCAN is usually too narrow, but the 4f levels that are left out, above all Pr's and Tb's, can really lie inside a wide gap, and make the real one narrower still."], "values": {"static_permittivity": null, "electronic_permittivity": 3.81, "ionic_permittivity": null, "refractive_index": 1.95, "principal_refractive_indices": [1.95, 1.95, 1.957], "birefringence": 0.006, "reflectance_below_the_gap": 0.104, "electronic_polarisability_Å3_per_formula_unit": 21.7, "static_permittivity_tensor": null, "electronic_permittivity_tensor": [[3.8, 0, 0], [0, 3.8, 0], [0, 0, 3.83]], "born_charges_e": [{"site": "Ba", "mean": 2.67, "tensor": [[2.64, 0, 0], [0, 2.64, 0], [0, 0, 2.73]]}, {"site": "Nd", "mean": 4.07, "tensor": [[3.97, 0, 0], [0, 3.97, 0], [0, 0, 4.27]]}, {"site": "Zn", "mean": 2.02, "tensor": [[2.04, 0.09, 0], [0.09, 2.14, 0], [-0.03, 0.02, 1.9]]}, {"site": "Ga", "mean": 2.7, "tensor": [[2.64, 0, 0], [0, 2.64, 0], [0, 0, 2.83]]}, {"site": "O1", "mean": -2.16, "tensor": [[-2.05, 0, 0], [0, -2.05, 0], [0, 0, -2.38]]}, {"site": "O2", "mean": -2.21, "tensor": [[-2.39, 0.42, 0.1], [0.42, -1.91, -0.06], [0.14, -0.08, -2.33]]}, {"site": "O3", "mean": -2.24, "tensor": [[-2.41, 0.13, 0.33], [0.13, -2.26, -0.19], [0.31, -0.18, -2.05]]}], "infrared_active_frequencies_cm-1": [16, 94, 102, 114, 140, 154, 198, 216, 230, 238, 260, 275, 397, 435, 439, 485, 560, 564, 599, 623, 689], "permittivity_that_each_adds": null, "other_optical_frequencies_cm-1": [-95, -82, -6, 68, 72, 84, 104, 119, 124, 131, 156, 167, 176, 186, 242, 264, 274, 326, 390, 435, 478, 514, 514, 528, 558, 568, 625, 628, 694], "highest_polar_longitudinal_frequency_cm-1": 692}, "structure": {"cell": {"a": 6.419, "c": 10.514}, "sites": [["Ba", "2b", "1/3", "2/3", 0], ["Nd", "2b", "1/3", "2/3", 0.3438], ["Zn", "6c", 0.1692, 0.8308, 0.6562], ["Ga", "2a", 0, 0, 0.4068], ["O", "2a", 0, 0, 0.2282], ["O", "6c", 0.1549, 0.8451, 0.4673], ["O", "6c", 0.4945, 0.5055, 0.199]], "relaxed_in": "r²SCAN", "starting_structure": "a calculated one from the Open Quantum Materials Database"}, "ground_state": {"method": "r²SCAN", "program": "our DFT code", "energy_above_hull_meV_per_atom": 5, "magnetic_order_without_4f_moments": "none"}, "notes_on_the_results": {"notes": ["The static permittivity is too unsure to count as a result. A vibration at Γ is imaginary, at 95i cm⁻¹, so in r²SCAN the crystal would distort, unless zero-point motion or heat holds it. The ions' response holds only at a minimum. Moving the atoms along the vibration at 95i cm⁻¹ would lower the space group to P31c. As calculated, the static permittivity would be 139 in the plane of a and b and 13.2 along c, with a mean of 97.3.", "The lowest optical vibration's kinetic energy is 92% O, and the highest one's 98% O.", "By site, the lowest vibration's kinetic energy is 89% O2."]}, "run_times": {"this_property": ["Our DFT code, r²SCAN DFPT Γ-point phonons, permittivity and Born charges with their ground state (26 atoms, 75 k-points, 144-point k-mesh for the field's response in a reduced basis): 38 min on 16 vCPUs (Intel Xeon)."]}}